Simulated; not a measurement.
{"formula": "Cd2TeSe", "space_group": "P-4m2", "property": "point defect", "of": {"defect": "interstitial Se"}, "method": {"name": "HSE06 supercell at one k-point, with the atoms held where r²SCAN+rVV10 left them after a search in PBEsol, and corrected for its size", "program": "VASP 6.6.1, with our DFT code for the band gap and the permittivities, and pydefect 0.10.1 for the correction", "known_error": "This sort of defect wasn't checked systematically, but donors' levels deeper than 0.1 eV were 0.3 eV from measured ones on average, and anion vacancies' 0.5 eV."}, "notes": ["Charges from +2 to −2 were calculated, in a supercell of 48 atoms whose images lie 11.8 Å apart. There, at one mean-value k-point, away from Γ, VASP relaxed 16 defect structures with PBEsol, and then, with r²SCAN+rVV10, the best at each charge that the defect held. A relaxation stops, often at its first step in the second functional, once it is predicted to gain under 4 meV more in the first or 8 meV in the second, and that gain is counted. One that runs out of steps may have up to 50 meV left. The size correction (after Kumagai and Oba) uses a static permittivity of 10.3 to 10.4 by axis.", "Only its likeliest places were calculated, so a lower one may have been missed. Only the nearest neighbours are listed, so longer bonds may be left out.", "The remaining notes are on the crystal's structure and ground state.", "Without spin–orbit coupling, a narrow gap in r²SCAN+rVV10 of a compound of Sb, Te, Hg or Tl can be too wide as well as too narrow.", "With spin–orbit coupling a gap in r²SCAN+rVV10 is usually too narrow, so it needn't be nearer the real one than the gap without."], "caution": "Some of these results are doubtful; see the notes after them.", "values": {"host_band_gap_eV": 1.35, "stable_charges": [2, 0], "further_charges_may_be_stable": true, "transition_levels": [{"charges": "+2/0", "above_valence_band_eV": 0.0, "below_conduction_band_eV": 1.35}]}, "structure": {"cell": {"a": 4.47, "c": 6.284}, "sites": [["Cd", "2g", 0, 0.5, 0.2679], ["Te", "1a", 0, 0, 0], ["Se", "1c", 0.5, 0.5, 0.5]], "relaxed_in": "r²SCAN+rVV10", "starting_structure": "a calculated one from the Materials Project"}, "ground_state": {"method": "r²SCAN+rVV10", "program": "our DFT code", "energy_above_hull_meV_per_atom": 15, "magnetic_order": "none"}, "notes_on_the_results": {"notes": ["VASP then ran HSE06 on three of the defect's structures and on the perfect cell, with the atoms held. Those are the states that were stable in r²SCAN or might become so, and the hybrid hasn't tested any other charge. The valence-band top is the perfect cell's highest level, moved by r²SCAN's step from its k-point to the true top, and the gap of 1.4 eV is HSE06's by our DFT code. These values leave out spin–orbit coupling, which narrows the ground state's gap by 0.22 eV.", "As the Fermi level rises through the gap, the defect's charge goes from +2 to 0. (+2/0) lies 0.00 eV above the valence-band top and 1.35 eV below the conduction-band bottom. It takes more than one electron at once, but there the charge +1 lies 0.07 eV higher, so near that a negative U isn't shown. No negative state was found to be stable in the gap.", "Counting from the valence-band top, the study from r²SCAN+rVV10's energies, in the same gap, has no level in the gap.", "At a charge of 0, it has 1 Se at 2.38 Å and 2 Cd at 2.62 to 2.66 Å, and one Se atom has moved 1.2 Å away from it. At a charge of +2, it has 1 Se at 2.64 Å, 2 Te at 2.71 Å and 3 Cd at 2.98 to 3.01 Å.", "That near the valence-band top, and at so high a charge, (+2/0) may not lie in the gap at all, given the error of the correction for the cell's size."]}, "run_times": {"this_property": ["Our DFT code, r²SCAN single point, 2 runs (4 atoms): 7 s (72 k-points) and 9 s (294 k-points) on 4 vCPUs (AMD EPYC).", "Our DFT code, r²SCAN single point with band energies, 3 runs (4 atoms, 245 k-points): from 7 s (bands at 3 k-points) to 16 s (bands at 100 k-points) on 4 vCPUs (AMD EPYC), summing to 33 s.", "Our DFT code, HSE06 single point (4 atoms, 108 k-points): 19 s on 16 vCPUs (AMD EPYC).", "Our DFT code, r²SCAN DFPT Γ-point phonons, permittivity and Born charges with their ground state (4 atoms, 245 k-points, 1,296-point k-mesh for the density and further k-points of its own for the field's response): 25 s on 16 vCPUs (AMD EPYC).", "pydefect, finite-size charge corrections, 17 runs: 1 to 3 s each on 4 vCPUs, summing to 35 s.", "Its runs, timed or not, include those on the perfect crystal, and the semilocal search for the defect's structures."]}}